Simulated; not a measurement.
{"formula": "AuZr6N4", "space_group": "Cmcm", "property": "Mössbauer parameters", "of": {"nucleus": "197Au"}, "method": {"name": "r²SCAN", "program": "dft", "known_error": "Those of linear gold(I) were 11 to 38% too small, and those of square-planar gold(III) up to 1.9 mm/s off, most of all where the measured one is near zero."}, "notes": ["Spin–orbit coupling is left out, which can move the gradients at and beside Au. In our tests it moved some heavy elements' by next to nothing, and Bi's in Bi₂Se₃ by over half.", "The line was fitted to shifts from −1.47 to +2.45 mm/s, so one outside that range may be further off."], "values": {"sites": {"Au": {"isomer_shift_mm_per_s": null, "quadrupole_splitting_mm_per_s": 2.77, "Vzz_1e21_V_per_m2": 26.0, "asymmetry": 0.17, "Vzz_axis": "along a"}}}, "structure": {"cell": {"a": 3.331, "b": 11.124, "c": 17.317}, "sites": [["Au", "4c", 0, 0.1573, 0.25], ["Zr", "4a", 0, 0, 0], ["Zr", "4c", 0, 0.8552, 0.25], ["Zr", "8f", 0, 0.2777, 0.0785], ["Zr", "8f", 0, 0.4646, 0.6469], ["N", "8f", 0, 0.0951, 0.6204], ["N", "8f", 0, 0.3609, 0.5389]], "relaxed_in": "r²SCAN", "starting_structure": "a calculated one from the Alexandria database"}, "ground_state": {"method": "r²SCAN", "program": "dft", "energy_above_hull_meV_per_atom": 32, "magnetic_order": "none"}, "notes_on_the_results": {"notes": ["The parameters are for atoms at rest. Velocities are for the γ ray of 77.3 keV. The splitting has the sign of eQVzz, for the ground level's tabulated quadrupole moment Q of +547 mb (Stone, IAEA, INDC(NDS)-0833, 2021).", "At Au the isomer shift comes out as +6.93 mm/s.", "By Löwdin's projections in the DFT code, Au's d orbitals hold 9.45 electrons, and dxy + dx²−y² − (dxz + dyz)/2 − dz² is −0.03, with z along the axis of Vzz. These counts move charge from anions to cations, so they compare only between sites with like neighbours, and to about 0.03 electron. A positive imbalance makes Vzz more positive, but uneven p orbitals, which aren't counted, often outweigh it.", "The isomer shift is against a source in Pt, from the density at the nucleus by a straight line that is fitted to the measured shifts of 12 sites. It misses those by nearly a fifth of their range, so the shift isn't given as a value."]}, "run_times": {"this_property": ["r²SCAN single point with electric field gradients (22 atoms, 588 k-points): 5.0 min on 4 vCPUs (Intel Xeon).", "r²SCAN single point with electric field gradients on a coarser k-mesh as a check (22 atoms, 300 k-points): 62 s on 4 vCPUs (Intel Xeon).", "r²SCAN single point (22 atoms, 300 k-points): 46 s on 16 vCPUs (Intel Xeon).", "Together these used 36 vCPU-minutes."]}}